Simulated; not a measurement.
{"formula": "PdInGa", "space_group": "Pnma", "property": "plasma frequency and Fermi velocity", "method": {"name": "r²SCAN", "program": "The DFT code and BoltzTraP2 26.3.1", "known_error": "In our tests on 28 metals, its plasma frequencies missed the measured ones by 13% in the median and were mostly too high, most of all in the magnets Fe and FeSn, at 1.7 and 2.6 times the measured."}, "notes": ["BoltzTraP2 interpolated the bands from 2856 irreducible k-points. The sums over the Fermi surface are at 300 K, without spin–orbit coupling. The plasma frequency is Drude's, unscreened. All electrons are taken to have one mean free path λ, which isn't calculated. Correlations that make electrons heavier are left out."], "structure": {"cell": {"a": 6.455, "b": 3.895, "c": 8.509}, "sites": [["Pd", "4c", 0.2341, 0.25, 0.1538], ["In", "4c", 0.4497, 0.25, 0.8446], ["Ga", "4c", 0.3584, 0.25, 0.4541]], "relaxed_in": "r²SCAN", "starting_structure": "a calculated one from the Alexandria database"}, "values": {"plasma_frequency_eV": 5.49, "rms_fermi_velocity_1e5_m_per_s": 7.95, "resistivity_times_mean_free_path_1e-16_ohm_m2": 13.9, "lowest_plasma_frequency_eV": 4.41, "highest_plasma_frequency_eV": 6.18, "resistivity_times_mean_free_path_along_best_axis_1e-16_ohm_m2": 11.4, "resistivity_times_mean_free_path_along_worst_axis_1e-16_ohm_m2": 20.5}, "ground_state": {"method": "r²SCAN", "program": "dft", "energy_above_hull_meV_per_atom": 49, "magnetic_order": "none"}, "notes_on_the_results": {"notes": ["The plasma frequency is 6.18 eV along b, 5.72 along a and 4.41 along c, with a root mean square of 5.49. On their own k-mesh, these sums have 0.32 states per eV and atom at the Fermi level.", "The resistivity times λ is 11.4 × 10⁻¹⁶ Ω m² along b, 12.5 along a and 20.5 along c, with a harmonic mean of 13.9."]}, "run_times": {"this_property": ["r²SCAN single point with band energies, 11 runs (12 atoms, 216 k-points): from 9 s (bands at 75 k-points) to 36 s (bands at 952 k-points) on 16 vCPUs, summing to 4.2 min.", "BoltzTraP2, band interpolation and Boltzmann transport, 5 runs (12 atoms): from 9 s (8 bands, 75 irreducible k-points) to 61 s (10 bands, 2,856 irreducible k-points) on 4 vCPUs, summing to 1.9 min.", "Together these used 74 vCPU-minutes."]}}